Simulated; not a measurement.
{"formula": "Y3Ru2Zn3", "space_group": "Cmcm", "property": "plasma frequency and Fermi velocity", "method": {"name": "r²SCAN", "program": "The DFT code and BoltzTraP2 26.3.1", "known_error": "In our tests on 28 metals, its plasma frequencies missed the measured ones by 13% in the median and were mostly too high, most of all in the magnets Fe and FeSn, at 1.7 and 2.6 times the measured."}, "notes": ["BoltzTraP2 interpolated the bands from 2134 irreducible k-points. The sums over the Fermi surface are at 300 K, without spin–orbit coupling. The plasma frequency is Drude's, unscreened. All electrons are taken to have one mean free path λ, which isn't calculated. Correlations that make electrons heavier are left out."], "values": {"plasma_frequency_eV": 3.13, "rms_fermi_velocity_1e5_m_per_s": 3.65, "resistivity_times_mean_free_path_1e-16_ohm_m2": 19.1, "lowest_plasma_frequency_eV": 2.61, "highest_plasma_frequency_eV": 3.59, "resistivity_times_mean_free_path_along_best_axis_1e-16_ohm_m2": 14.0, "resistivity_times_mean_free_path_along_worst_axis_1e-16_ohm_m2": 27.0}, "structure": {"cell": {"a": 4.389, "b": 9.898, "c": 14.762}, "sites": [["Y", "4c", 0, 0.1228, 0.25], ["Y", "8f", 0, 0.4092, 0.1029], ["Ru", "8f", 0, 0.2882, 0.5941], ["Zn", "4c", 0, 0.8169, 0.25], ["Zn", "8f", 0, 0.1161, 0.0414]], "relaxed_in": "r²SCAN", "starting_structure": "a calculated one from the Alexandria database"}, "ground_state": {"method": "r²SCAN", "program": "dft", "energy_above_hull_meV_per_atom": 48, "magnetic_order": "none"}, "notes_on_the_results": {"notes": ["The plasma frequency is 3.59 eV along a, 3.12 along c and 2.61 along b, with a root mean square of 3.13. On their own k-mesh, these sums have 0.56 states per eV and atom at the Fermi level.", "The resistivity times λ is 14.0 × 10⁻¹⁶ Ω m² along a, 20.8 along c and 27.0 along b, with a harmonic mean of 19.1."]}, "run_times": {"this_property": ["r²SCAN single point with band energies, 10 runs (16 atoms, 160 k-points): from 10 s (bands at 60 k-points) to 80 s (bands at 320 k-points) on 16 vCPUs, summing to 8.3 min.", "BoltzTraP2, band interpolation and Boltzmann transport, 5 runs (16 atoms, 9 bands): from 3 s (60 irreducible k-points) to 25 s (2,134 irreducible k-points) on 4 vCPUs (AMD EPYC), summing to 40 s.", "Together these used 2.3 vCPU-hours."]}}